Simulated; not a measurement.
{"formula": "Cu2SnP2", "space_group": "P-3m1", "property": "relaxed structure and formation energy", "method": {"name": "r²SCAN", "program": "dft", "known_error": "On compounds other than oxides and halides in our tests, it missed measured formation enthalpies by 0.06 eV per atom and volumes by 1.6% on average. Its competing phases and elements may have used any of our builds. Put on one zero, their energies agreed within 0.13 meV per atom in nine of ten, but about one magnetic run in fifty ended in another state."}, "notes": ["A learned potential took the relaxation's first steps, and DFT finished it. No distortion of lower symmetry was looked for, except any that an order of spins or orbitals brings, so the crystal may be unstable against one.", "The values with spin–orbit coupling rest on a further run, with no atom moved. All the others leave it out.", "The hull is built from a list of measured and predicted phases of these elements, in the same method. Most of those were relaxed by a learned potential and then loosely by DFT, which in a few left the potential's cell as it was.", "In our tests the cohesive energies of 22 transition metals missed by 0.4 eV per atom on average, and a compound carries its elements' errors in proportion.", "The states at the Fermi level are averaged over about 0.1 eV.", "The formation energy is relative to fcc Cu, grey Sn and black P (measured enthalpies usually start from red P or else from white P, which lies higher).", "Our list of phases has no other structure of this formula, so none was compared.", "r²SCAN puts grey tin, the reference for Sn, about 0.1 eV per atom too far below white tin, the metal (against the real difference in Mehl et al., arXiv:2010.07168). So a metal's formation energy can be about 0.1 eV too high for each Sn atom, as our fit to measured intermetallics also finds, with a wide scatter. That changes its energy above the hull only where elemental Sn is a competing phase."], "structure": {"cell": {"a": 3.821, "c": 6.633}, "sites": [["Cu", "2d", "1/3", "2/3", 0.3979], ["Sn", "1a", 0, 0, 0], ["P", "2d", "1/3", "2/3", 0.7446]], "relaxed_in": "r²SCAN", "before_relaxation": {"source": "a calculated one from the Alexandria database", "space_group": "P-3m1", "cell": {"a": 3.859, "c": 6.67}, "sites": [["Cu", "2d", "1/3", "2/3", 0.3946], ["Sn", "1a", 0, 0, 0], ["P", "2d", "1/3", "2/3", 0.7428]]}}, "values": {"formation_energy_eV_per_atom": -0.007, "energy_above_hull_meV_per_atom": 115, "cohesive_energy_eV_per_atom": 3.57, "band_gap_eV": 0.0, "states_at_fermi_level_per_eV_per_atom": 0.42, "unenhanced_sommerfeld_coefficient_mJ_per_K2_per_mol_of_atoms": 0.99, "density_g_per_cm3": 6.09, "volume_Å3_per_atom": 16.77, "magnetic_order": "none", "formation_energy_with_spin_orbit_eV_per_atom": -0.004, "band_gap_with_spin_orbit_eV": 0.0, "states_at_fermi_level_with_spin_orbit_per_eV_per_atom": 0.42, "dimensions_of_bonding": 3, "is_polar": false, "nearest_neighbours_Å": {"Cu–P": 2.3, "Sn–P": 2.78}, "neighbours": {"Cu": "4 P (1 at 2.30 and 3 at 2.40 Å) and 3 Cu at 2.59 Å [CuP₄ tetrahedron, angles 105 to 113°]", "Sn": "6 P at 2.78 Å [SnP₆ octahedron, angles 87 to 93°]", "P": "4 Cu (1 at 2.30 and 3 at 2.40 Å) and 3 Sn at 2.78 Å"}, "shortest_distances_of_other_pairs_Å": {"Cu–Sn": 3.44, "Sn–Sn": 3.82}, "lowest_mixture_of_other_formulas": [{"formula": "Cu2P", "space_group": "Fm-3m", "share_of_atoms": 0.45, "formation_energy_eV_per_atom": -0.123, "structure_is_from": "Alexandria"}, {"formula": "Cu4SnP10", "space_group": "R3m", "share_of_atoms": 0.375, "formation_energy_eV_per_atom": -0.179, "structure_is_from": "the Materials Project"}, {"formula": "Sn", "share_of_atoms": 0.175}], "energy_above_that_mixture_meV_per_atom": 115}, "notes_on_the_results": {"notes": ["Through its 4 P, Cu shares edges with 3 Cu and 3 Sn, and corners with 6 Cu (Cu–P–Cu 105°) and 6 Sn. Through its 6 P, Sn shares edges with 6 Cu and 6 Sn, and corners with 12 Cu.", "No lower state came from starting with parallel spins."]}, "run_times": {"relaxation_and_ground_state": ["The learned potential PET-MAD, first guess at the structure, which DFT may not use (5 atoms): 9 s on 4 vCPUs (Intel Xeon).", "r²SCAN single point, 5 runs (5 atoms): from 7 s (450 k-points, spin-polarised, light settings) to 21 s (1,352 k-points) on 4 vCPUs (Intel Xeon), summing to 65 s.", "r²SCAN relaxation (5 atoms, 576 k-points, 5 steps): 11 s on 4 vCPUs (Intel Xeon).", "r²SCAN single point with band energies (5 atoms, 600 k-points, bands at 320 k-points): 12 s on 4 vCPUs (Intel Xeon).", "r²SCAN single point with density of states (5 atoms, 243 k-points, 1,944-point k-mesh for the density of states): 17 s on 4 vCPUs (Intel Xeon).", "r²SCAN+SOC single point with density of states (5 atoms, 243 k-points, 1,944-point k-mesh for the density of states): 10 s on 16 vCPUs (Intel Xeon).", "Together these used 10 vCPU-minutes."]}}